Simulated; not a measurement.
{"formula": "La4ZnAl3", "space_group": "R-3m", "property": "optical response and colour of a metal", "method": {"name": "r²SCAN", "program": "dft", "known_error": "In our tests on 21 metals, its reflectance near 633 nm missed the measured one by 4 percentage points in the median, but by 19 to 28 in copper, TiN and AuAl₂, and in an earlier test by 38 in VN."}, "notes": ["The spectrum is that of independent particles, without local fields or spin–orbit coupling. The free electrons' damping isn't calculated, but taken as 0.1 eV. The transitions between bands are smeared by 0.1 eV, and their lifetimes, which would smooth peaks and dips, are left out.", "A reflectance is a flat surface's at normal incidence, and the colour is that of its mirror reflection in daylight. They and ε are means over polarisations. The film is free-standing and has that mean ε, and the sunlight is AM1.5G. The sphere is far smaller than the wavelength, and a value for a range is a mean over photon energy. The dip is the lowest clear local minimum from 390 to 750 nm, and its place is only rough.", "r²SCAN misplaces the f levels of La, so the transitions from or to them are unreliable.", "The lowest plasmon is taken as the first energy at which ε₁ rises through zero with an ε₂ under 2, or under 5 if that zero is sharp. The strongest peak of energy loss can lie far higher. Over 8 eV ε₁ often grazes zero, so the plasmon can be many eV wide, and another zero could have counted. Its energy hasn't been tested against measurement."], "values": {"unscreened_plasma_energy_of_free_electrons_eV": 2.8, "least_unscreened_plasma_energy_over_polarisations_eV": 2.67, "polarisation_of_plasmon_and_onset": "none, as they are those of the mean ε", "lowest_plasmon_eV": 11.93, "interband_onset_eV": null, "reflectance_percent": {"450 nm": 69, "550 nm": 59, "633 nm": 57, "650 nm": 58}, "permittivity_at_633_nm": {"ε1": -1.1, "ε2": 23}, "dip_in_reflectance": {"wavelength_nm": 610, "reflectance_percent": 56}, "interband_ε2": {"0.5 eV": 25, "0.75 eV": 17, "1 eV": 31, "1.25 eV": 42, "1.5 eV": 38, "2 eV": 23, "3 eV": 9.5, "5 eV": 4.7}, "plasmonic_quality_−ε1/ε2_at_633_nm": 0.05, "colour_CIELAB": {"L*": 82, "a*": 0, "b*": -7, "C*": 7}, "sunlight_absorbed_by_an_opaque_piece_percent": 40, "daylight_through_a_10_nm_film_percent": 17, "width_of_hyperbolic_range_eV": 0.0, "absorption_of_a_small_sphere_in_water_um2_per_um3": {"400 to 700 nm": 14, "700 to 1350 nm": 3.5}, "mean_interband_ε2_from_800_to_2500_nm": 30}, "structure": {"cell": {"a": 5.377, "c": 26.382}, "sites": [["La", "6c", 0, 0, 0.1232], ["La", "6c", 0, 0, 0.3731], ["Zn", "3a", 0, 0, 0], ["Al", "3b", 0, 0, 0.5], ["Al", "6c", 0, 0, 0.2495]], "relaxed_in": "r²SCAN", "starting_structure": "a calculated one from the Alexandria database"}, "ground_state": {"method": "r²SCAN", "program": "dft", "energy_above_hull_meV_per_atom": 65, "magnetic_order": "none"}, "notes_on_the_results": {"notes": ["The free electrons' plasma energy is 2.80 eV (2.9 across c and 2.7 along c). The mean ε₁ first rises through zero at 0.61 eV, but with an ε₂ of 20 that is too damped to count as a plasmon. The lowest zero that is sharp, or has little loss, is the plasmon at 11.93 eV.", "Up to 8 eV, the mean ε₂ of the transitions between bands has local peaks of 43 at 1.3 eV and 6.7 at 6.2 eV. It is already over 1 at 0.3 eV, the lowest energy that is looked at, so no onset is given. A clear window, in which it stays under 1 just above the plasmon, is looked for only where the plasmon lies under 5 eV.", "Between 0.5 and 5 eV, a small sphere of it in water absorbs with its most prominent peak at 4.44 eV, where its cross-section for each volume is 102 μm² per μm³ and ε is −2.5 + 4.4i. The sphere's plasmon needs ε₁ near −3.5 and a small ε₂."]}, "run_times": {"this_property": ["r²SCAN single point with independent-particle optics (8 atoms, 256 k-points, 143 bands, k·p interpolation between the k-points): 3.1 min on 4 vCPUs (Intel Xeon)."]}}